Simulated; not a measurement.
{"formula": "C10H11Cl2N3Pd", "space_group": "P-1", "property": "orbital make-up of the electronic states", "method": {"name": "r²SCAN+rVV10, with Löwdin's projections of the states", "program": "our DFT code", "known_error": "In our tests on 61 crystals, our DFT code and VASP agreed within 0.05 eV on a centre and 1 point on a share nine times in ten, but another choice of orbitals often changes a share by 10 to 60% of itself, and typically moves a centre by 0.1 eV, or by 0.3 for an early metal's d and 0.7 for a metal's p."}, "notes": ["Our DFT code projects the states on free atoms' orbitals, made orthogonal by Löwdin's method, and our own script averages over energy, so counts and shares are approximate.", "A shell's centre is the mean energy of the middle 80% of its filled states, over all its element's atoms, and its marks are the means around their 10% and 90% points. Its count includes its share of the bonds, so a formally empty shell has one too.", "Energies are from the valence-band top, and states are counted down to −12 eV. A shell may have gaps between its marks, so its centre is a mean and needn't be a level. Weight in a distant band can pull a mark far out, and the centre too.", "The shares of the highest filled and the lowest empty state are means over any states that are degenerate with them. Those within 0.3 eV can differ, since a flatter band nearby can outweigh that state.", "The rest of the states lies in shells that aren't named, such as most elements' outer s, or in no orbital, as between the atoms. Most metals' empty p shells aren't projected on, so their neighbours' counts and shares take in part of that weight.", "The remaining notes are on the crystal's structure and ground state.", "In a crystal of molecules, the gap in r²SCAN+rVV10 was typically 35 to 45% narrower than by G₀W₀ in our tests."], "caution": "Some of these results are doubtful; see the notes after them.", "values": {"filled_shells": {"Pd 4d": {"electrons_per_atom": 8.8, "centre_eV": -1.66, "lower_mark_eV": -4.7, "upper_mark_eV": -0.2}, "C 2p": {"electrons_per_atom": 2.8, "centre_eV": -5.36, "lower_mark_eV": -9.7, "upper_mark_eV": -1.5}, "N 2p": {"electrons_per_atom": 3.2, "centre_eV": -5.84, "lower_mark_eV": -10.6, "upper_mark_eV": -1.9}, "H 1s": {"electrons_per_atom": 0.7, "centre_eV": -6.09, "lower_mark_eV": -9.8, "upper_mark_eV": -3.6}, "Cl 3p": {"electrons_per_atom": 5.6, "centre_eV": -1.65, "lower_mark_eV": -3.3, "upper_mark_eV": -0.4}}, "shares_within_0.3_eV_of_the_valence_band_top_percent": {"Pd 4d": 50, "C 2p": 20, "Cl 3p": 19, "N 2p": 5, "the rest": 5}, "shares_within_0.3_eV_of_the_conduction_band_bottom_percent": {"C 2p": 38, "Pd 4d": 22, "N 2p": 16, "Cl 3p": 10, "H 1s": 2, "the rest": 13}, "shares_of_the_highest_filled_state_percent": {"Pd 4d": 38, "C 2p": 27, "Cl 3p": 24, "N 2p": 7, "the rest": 4}, "shares_of_the_lowest_empty_state_percent": {"Pd 4d": 39, "Cl 3p": 18, "C 2p": 12, "N 2p": 8, "H 1s": 3, "the rest": 20}}, "structure": {"cell": {"a": 7.939, "b": 8.574, "c": 9.075, "alpha": 103.38, "beta": 98.49, "gamma": 97.65}, "sites": [["Pd", "2i", 0.2273, 0.0048, 0.4226], ["C", "2i", 0.0987, 0.324, 0.3747], ["C", "2i", 0.1286, 0.2548, 0.0938], ["C", "2i", 0.186, 0.1315, 0.0029], ["C", "2i", 0.193, 0.0802, 0.2352], ["C", "2i", 0.2519, 0.3644, 0.5035], ["C", "2i", 0.3021, 0.8823, 0.0405], ["C", "2i", 0.3099, 0.524, 0.5889], ["C", "2i", 0.4482, 0.5589, 0.7108], ["C", "2i", 0.4669, 0.2764, 0.6493], ["C", "2i", 0.4716, 0.5675, 0.2592], ["N", "2i", 0.1348, 0.221, 0.2356], ["N", "2i", 0.2259, 0.026, 0.0922], ["N", "2i", 0.3288, 0.2421, 0.5351], ["H", "2i", -0.012, 0.2594, 0.4084], ["H", "2i", 0.0663, 0.4357, 0.349], ["H", "2i", 0.0807, 0.3596, 0.0693], ["H", "2i", 0.1982, 0.1069, 0.8832], ["H", "2i", 0.2417, 0.7842, 0.0829], ["H", "2i", 0.2494, 0.6206, 0.5575], ["H", "2i", 0.2789, 0.8496, 0.9151], ["H", "2i", 0.36, 0.5473, 0.1686], ["H", "2i", 0.441, 0.9091, 0.0861], ["H", "2i", 0.4943, 0.6837, 0.7778], ["H", "2i", 0.4725, 0.8254, 0.334], ["Cl", "2i", 0.0818, 0.742, 0.2964], ["Cl", "2i", 0.2944, 0.9283, 0.6573]], "relaxed_in": "r²SCAN+rVV10", "starting_structure": "a measured one from the Crystallography Open Database"}, "ground_state": {"method": "r²SCAN+rVV10", "program": "our DFT code", "energy_above_hull_meV_per_atom": 239, "magnetic_order": "none"}, "notes_on_the_results": {"notes": ["What a shell has below the lowest energy that is counted, as in the 2s bands of N, O and F, is left out, so its count can be short. That limit may run through a band here, so the marks and centres of N 2p may depend on it.", "The remaining notes are on the crystal's structure and ground state.", "Its volume ends 6% smaller and its cell's a ends 6% shorter than in the measured structure from which it began. The calculation leaves out thermal and zero-point expansion."]}, "run_times": {"this_property": ["Our DFT code, r²SCAN+rVV10 single point with density of states (54 atoms, 36 k-points, 7×7×7 k-mesh for the density of states): 3.1 min on 16 vCPUs (Intel Xeon)."]}}